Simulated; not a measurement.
{"formula": "CuNb4Te2Se6", "space_group": "C2/m", "property": "Bader charges", "method": {"name": "r²SCAN+rVV10, with Bader's analysis of the density", "program": "our DFT code", "known_error": "In our tests on over 100 crystals, our DFT code's and VASP's mean charges of an element differed by 0.01 e in the median, and by about 0.3 e at most, in perchlorates, where our DFT code's match a calculation with all the electrons."}, "notes": ["Sites are numbered by element in the order of the structure's list, and are given only where an element's atoms differ by 0.05 e or more.", "A Bader charge is not an oxidation state: in a salt it's usually smaller, and in an alloy it also counts how the atoms share the space.", "Our own script averages the atoms' charges, and gives any maximum of the density on a bond between two like atoms of a non-metal or metalloid to those atoms.", "Electrons between the atoms, as in an electride, count as an atom's unless the density has a maximum there.", "The values leave out spin–orbit coupling."], "caution": "The crystal's structure or ground state is in some doubt; see the notes after the results.", "structure": {"cell": {"a": 26.968, "b": 3.542, "c": 6.1, "beta": 101.11}, "sites": [["Cu", "2a", 0, 0, 0], ["Nb", "4i", 0.1181, 0, 0.1], ["Nb", "4i", 0.3817, 0, 0.3853], ["Te", "4i", 0.1911, 0, 0.8363], ["Se", "4i", 0.0563, 0, 0.7125], ["Se", "4i", 0.3211, 0, 0.6739], ["Se", "4i", 0.4434, 0, 0.7748]], "relaxed_in": "r²SCAN+rVV10", "starting_structure": "a calculated one, made by putting other elements into a structure from the Materials Project or the Crystallography Open Database and relaxing it with the learned potential PET-OMat"}, "values": {"mean_charges_e": {"Cu": 0.53, "Nb": 1.37, "Te": -0.5, "Se": -0.84}, "charges_of_unlike_sites_e": {"Nb1": 1.41, "Nb2": 1.34, "Se1": -0.84, "Se2": -0.81, "Se3": -0.86}, "mean_basin_volumes_Å3": {"Cu": 11.5, "Nb": 14.6, "Te": 32.2, "Se": 25.2}}, "ground_state": {"method": "r²SCAN+rVV10", "program": "our DFT code", "energy_above_hull_meV_per_atom": 42, "magnetic_order": "antiferromagnetic", "kind_of_order_is_decided_in_this_method": false}, "notes_on_the_results": {"notes": ["The remaining notes are on the crystal's structure and ground state.", "The magnetic order is undecided, since the lowest states are too close to rank with confidence. Only some starts reach its moments, and DFT often gives such a metal moments that the real one lacks, so this one's may not be real."]}, "run_times": {"this_property": ["Our DFT code, r²SCAN+rVV10 single point with Bader charges (26 atoms, 180 k-points, spin-polarised): 3.4 min on 16 vCPUs (AMD EPYC)."]}}